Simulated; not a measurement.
{"formula": "Ta2WCo9", "space_group": "P4/mmm", "property": "plasma frequency and Fermi velocity", "method": {"name": "r²SCAN", "program": "The DFT code and BoltzTraP2 26.3.1", "known_error": "In our tests on 28 metals, its plasma frequencies missed the measured ones by 13% in the median and were mostly too high, most of all in the magnets Fe and FeSn, at 1.7 and 2.6 times the measured."}, "notes": ["BoltzTraP2 interpolated the bands from 945 irreducible k-points. The sums over the Fermi surface are at 300 K, without spin–orbit coupling. The plasma frequency is Drude's, unscreened. All electrons are taken to have one mean free path λ, which isn't calculated. Correlations that make electrons heavier are left out.", "These are the figures of the magnetic order that is given, and can change much with that order.", "The remaining notes are on the crystal's structure and ground state.", "r²SCAN puts the magnetic metals Cr, Fe and Co too low in energy beside many of their compounds, so one that has been made can seem unstable, most of all where that element is among its competing phases.", "r²SCAN can give a metal moments that are too large, or that the real one lacks, and can choose the wrong order."], "structure": {"cell": {"a": 3.6, "c": 10.798}, "sites": [["Ta", "2g", 0, 0, 0.3324], ["W", "1a", 0, 0, 0], ["Co", "1c", 0.5, 0.5, 0], ["Co", "2e", 0, 0.5, 0.5], ["Co", "2h", 0.5, 0.5, 0.3307], ["Co", "4i", 0, 0.5, 0.1614]], "relaxed_in": "r²SCAN", "starting_structure": "a calculated one from the Alexandria database"}, "values": {"plasma_frequency_eV": 3.41, "rms_fermi_velocity_1e5_m_per_s": 3.26, "resistivity_times_mean_free_path_1e-16_ohm_m2": 16.8, "lowest_plasma_frequency_eV": 3.09, "highest_plasma_frequency_eV": 3.56, "resistivity_times_mean_free_path_along_best_axis_1e-16_ohm_m2": 14.7, "resistivity_times_mean_free_path_along_worst_axis_1e-16_ohm_m2": 23.3, "spin_polarisation_of_current_percent": -25}, "ground_state": {"method": "r²SCAN", "program": "dft", "energy_above_hull_meV_per_atom": 59, "magnetic_order": "ferromagnetic"}, "notes_on_the_results": {"notes": ["The plasma frequency is 3.56 eV in the ab plane and 3.09 along c, with a root mean square of 3.41.", "The resistivity times λ is 14.7 × 10⁻¹⁶ Ω m² in the ab plane and 23.3 along c, with a harmonic mean of 16.8.", "The mean plasma frequency is 2.09 eV for the majority spin and 2.70 eV for the minority spin, which add in squares. In these sums the two spins have 0.03 and 0.46 states per eV and atom, with root-mean-square velocities of 8.54 and 2.65 × 10⁵ m/s. With one relaxation time, the current's spin polarisation is 25%, in favour of the minority spin."]}, "run_times": {"this_property": ["r²SCAN single point with band energies, 9 runs (12 atoms, 588 k-points, spin-polarised): from 19 s (bands at 60 k-points) to 45 s (bands at 320 k-points) on 16 vCPUs (AMD EPYC), summing to 4.7 min.", "BoltzTraP2, band interpolation and Boltzmann transport, 4 runs (12 atoms): from 8 s (27 bands, 60 irreducible k-points) to 17 s (28 bands, 945 irreducible k-points) on 4 vCPUs (Intel Xeon), summing to 46 s.", "Together these used 78 vCPU-minutes."]}}